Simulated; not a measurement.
{"material": "amorphous Si₀.₈Ti₀.₂O₂ on monolayer MoSe₂", "family": "amorphous insulators on monolayer channels", "design": {"channel": "MoSe2", "host": "Si", "guest": "Ti", "share": 0.2, "nitrogen": 0}, "what": "one periodic stack of amorphous Si₀.₈Ti₀.₂O₂ and monolayer MoSe₂, with two interfaces", "formula": "Mo12Ti9H8O94Se24Si36", "method": "A stack is periodic, with one perfect trigonal prismatic sheet of 12 formula units between the two faces of a film of the insulator. The film was melted and quenched alone by the learned potential PET-MAD, with every mass set to 25 u, and four hydrogens on each face, which extra anions balance (two H₂O in an oxide). Restraints kept it within 21 Å, the anions apart, and each hydrogen on an anion near its face. That potential, with D3's dispersion, laid the sheet on the film and set the stack's height. Then r²SCAN+rVV10 relaxed its atoms for up to about eight steps at Γ, and r²SCAN at one other k-point lined up the sheet and the film's middle by the potentials at their atoms. The insulator's edges are medians over 6 cells of the glass alone, which PET-MAD quenched and r²SCAN relaxed. They are from PBE0 with 1/ε∞ of exact exchange, in one snapshot of PET-MAD's zero-point and 300 K vibrations. The sheet is cut from the 2H crystal, as r²SCAN+rVV10 relaxes that. Its edges are the free sheet's in HSE06, each moved as spin–orbit coupling moves r²SCAN's. The code is our DFT code, but for the crystal, the spin–orbit shifts and the glass's ε∞, which are VASP's.", "check_against_measurements": {"summary": "This method failed its check, against 20 barriers for holes by photoemission on MoS₂ and WS₂ of one or more layers. A change of insulator was 1.31 eV off (root mean square), where 0.5 was allowed and predicting no change gives 1.28. The values were 1.0 eV off, and the worst, one each of TiO₂ and ZnO, 2.5 eV. Three changes of channel on silica were 0.95 eV off, against 0.57. Six conduction edges by internal photoemission were from 0.4 eV too low to 1.4 eV too high. These figures are from before hydrogen was tethered to the anions in the melt. The channel's gap, which the barrier for electrons subtracts, is unchecked, as are the density, the permittivity and the bonds.", "properties": {}}, "caveats": ["The barriers rest on the dipoles of the film's faces, which the potential and the assumed amount of hydrogen set, and the standard errors leave that out. The potential feels no long-range field, and nothing keeps a film unpolarised. So a stack's barriers are for the film's middle, between faces whose own can differ by 2 eV. An insulator that is grown on a sheet may meet it quite differently, and its screening of the sheet's gap isn't included.", "A stack has a gap if r²SCAN gives it over 0.3 eV at its one k-point. The others are averaged in, and the mean is unsound if they are the majority.", "By our own rule, a cell is partly crystallised if its cations' strongest Bragg peak is over half a perfect crystal's. Glassy ones have 0.15 to 0.4 of it, and some lie between.", "The hybrid's gaps of these glasses can miss those of real films by about 2 eV either way. Silica's is 9.9 eV against a measured 8.9 (Afanas'ev and Stesmans, 2000).", "The quick quench leaves defects in some films, such as molecules of water, or silicon with under four anions."], "this_stack": {"electron_barrier_ev": 0.849, "hole_barrier_ev": 5.11, "r2scan_gap_at_one_k_point_ev": 1.025}, "mean_of_all_stacks": {"electron_barrier_ev": 1.26, "hole_barrier_ev": 4.698, "percent_with_a_gap": 81.25}, "partly_crystallised": false, "strongest_bragg_peak_of_the_cations": 0.193, "closest_pair_across_without_hydrogen": {"atoms": "Se–O", "angstrom": 3.06}, "hydrogens_on_no_anion": 0, "oxygens_with_two_or_more_hydrogens": 0, "silicons_with_under_four_anions": 0, "quench_ps": 13.8, "structure_from_learned_potential": {"lattice_angstrom": [[11.46, 0.0, 0.0], [-5.73, 9.924, 0.0], [0.0, 0.0, 27.639]], "sites_fractional": [["Mo", 0.1537, 0.6612, 0.0652], ["Se", 0.8199, 0.3267, 0.0056], ["Se", 0.8203, 0.3269, 0.1255], ["Mo", 0.3208, 0.9938, 0.0665], ["Se", 0.9867, 0.6611, 0.0056], ["Se", 0.9867, 0.6592, 0.1257], ["Mo", 0.153, 0.161, 0.0668], ["Se", 0.8206, 0.8265, 0.0057], ["Se", 0.8185, 0.8264, 0.1256], ["Mo", 0.3202, 0.4936, 0.0648], ["Se", 0.9873, 0.1598, 0.0058], ["Se", 0.9842, 0.1588, 0.125], ["Mo", 0.4872, 0.828, 0.0653], ["Se", 0.1531, 0.4939, 0.0051], ["Se", 0.1538, 0.4942, 0.1242], ["Mo", 0.4868, 0.3271, 0.0656], ["Se", 0.1527, 0.994, 0.0083], ["Se", 0.153, 0.9938, 0.1266], ["Mo", 0.6536, 0.6601, 0.0653], ["Se", 0.3185, 0.325, 0.006], ["Se", 0.3212, 0.3291, 0.1254], ["Mo", 0.8189, 0.9926, 0.0653], ["Se", 0.4875, 0.6611, 0.0051], ["Se", 0.4858, 0.6603, 0.1245], ["Mo", 0.6537, 0.1603, 0.0656], ["Se", 0.3203, 0.8287, 0.0057], ["Se", 0.3202, 0.8266, 0.1255], ["Mo", 0.8205, 0.4934, 0.0655], ["Se", 0.4858, 0.1593, 0.006], ["Se", 0.4878, 0.1616, 0.1259], ["Mo", 0.9854, 0.8256, 0.0665], ["Se", 0.6533, 0.4933, 0.0056], ["Se", 0.6539, 0.4935, 0.1252], ["Mo", 0.9861, 0.3264, 0.0653], ["Se", 0.6533, 0.994, 0.0054], ["Se", 0.6534, 0.9939, 0.1253], ["Si", 0.2871, 0.2814, 0.2807], ["Ti", 0.7242, 0.0072, 0.701], ["O", 0.3924, 0.8013, 0.8155], ["O", 0.708, 0.4864, 0.7043], ["O", 0.5201, 0.678, 0.6048], ["O", 0.9048, 0.5939, 0.2745], ["Si", 0.6302, 0.5642, 0.3638], ["O", 0.5702, 0.9881, 0.3018], ["O", 0.2576, 0.7464, 0.4426], ["O", 0.9538, 0.3956, 0.7672], ["Si", 0.5935, 0.399, 0.6663], ["O", 0.8293, 0.4844, 0.5496], ["O", 0.1641, 0.5243, 0.6438], ["O", 0.5788, 0.3542, 0.5127], ["O", 0.3683, 0.5645, 0.8419], ["O", 0.7982, 0.4472, 0.4552], ["O", 0.0682, 0.6475, 0.5931], ["Ti", 0.0361, 0.0895, 0.632], ["Si", 0.2064, 0.9989, 0.8454], ["O", 0.4157, 0.0323, 0.6611], ["O", 0.8815, 0.9762, 0.6672], ["O", 0.7569, 0.9331, 0.7552], ["Si", 0.8512, 0.5527, 0.4099], ["Si", 0.321, 0.2647, 0.6573], ["Si", 0.1315, 0.1834, 0.8061], ["O", 0.2145, 0.5449, 0.5529], ["O", 0.578, 0.9574, 0.5212], ["Si", 0.948, 0.2632, 0.2686], ["O", 0.5005, 0.5737, 0.3803], ["Si", 0.6808, 0.772, 0.7485], ["O", 0.3616, 0.3068, 0.4432], ["O", 0.4011, 0.9263, 0.3747], ["O", 0.1127, 0.243, 0.4704], ["O", 0.6915, 0.3479, 0.2861], ["O", 0.4477, 0.7122, 0.5184], ["O", 0.2169, 0.2172, 0.2287], ["Si", 0.9714, 0.6245, 0.5471], ["O", 0.2164, 0.3675, 0.3843], ["O", 0.9477, 0.6207, 0.7395], ["Si", 0.2468, 0.3516, 0.4407], ["O", 0.475, 0.1471, 0.7475], ["O", 0.4398, 0.3075, 0.2725], ["O", 0.8528, 0.4759, 0.3616], ["O", 0.867, 0.7306, 0.6704], ["Si", 0.373, 0.4264, 0.8478], ["O", 0.4756, 0.1492, 0.3289], ["O", 0.3136, 0.6645, 0.3654], ["O", 0.3504, 0.1329, 0.8326], ["O", 0.697, 0.659, 0.3155], ["O", 0.0009, 0.6816, 0.4191], ["O", 0.9379, 0.3882, 0.2901], ["O", 0.2971, 0.4948, 0.4676], ["O", 0.1617, 0.8782, 0.4837], ["O", 0.4839, 0.6791, 0.2946], ["Ti", 0.8083, 0.1245, 0.391], ["Si", 0.1519, 0.3811, 0.6542], ["O", 0.8028, 0.131, 0.2587], ["O", 0.9681, 0.2581, 0.3774], ["Si", 0.5646, 0.833, 0.485], ["O", 0.0469, 0.2523, 0.6208], ["Ti", 0.1139, 0.9742, 0.5229], ["O", 0.9231, 0.5499, 0.8302], ["O", 0.0607, 0.0018, 0.5846], ["O", 0.6146, 0.2815, 0.6424], ["O", 0.9832, 0.9797, 0.4873], ["O", 0.7789, 0.0017, 0.3439], ["O", 0.6617, 0.7635, 0.6882], ["Si", 0.5368, 0.5564, 0.5814], ["O", 0.5131, 0.8293, 0.4312], ["Si", 0.1968, 0.625, 0.5986], ["Ti", 0.5129, 0.8304, 0.5937], ["Ti", 0.419, 0.2268, 0.4856], ["O", 0.5732, 0.9961, 0.7228], ["Si", 0.7332, 0.383, 0.5072], ["O", 0.4015, 0.4707, 0.549], ["O", 0.1934, 0.9618, 0.9023], ["Si", 0.5448, 0.3018, 0.3096], ["Si", 0.3715, 0.7904, 0.4017], ["O", 0.8428, 0.0771, 0.4508], ["O", 0.1964, 0.8691, 0.8185], ["Ti", 0.4025, 0.2384, 0.7784], ["Si", 0.0967, 0.2199, 0.3553], ["O", 0.5383, 0.7016, 0.7754], ["O", 0.4394, 0.4362, 0.9011], ["O", 0.0426, 0.0911, 0.3952], ["Si", 0.4696, 0.718, 0.825], ["O", 0.0252, 0.3136, 0.2164], ["O", 0.2965, 0.4276, 0.2905], ["O", 0.5775, 0.488, 0.6241], ["O", 0.7694, 0.6999, 0.7593], ["Si", 0.5716, 0.099, 0.5193], ["O", 0.7006, 0.8285, 0.4923], ["Si", 0.9784, 0.2799, 0.7446], ["Si", 0.826, 0.6358, 0.7194], ["O", 0.3136, 0.8776, 0.7371], ["O", 0.465, 0.4042, 0.8075], ["Si", 0.9949, 0.5493, 0.7797], ["Si", 0.527, 0.05, 0.3472], ["O", 0.1773, 0.1373, 0.6719], ["Si", 0.8455, 0.4525, 0.3033], ["O", 0.9446, 0.7523, 0.5394], ["Si", 0.9933, 0.0979, 0.4501], ["O", 0.3764, 0.2104, 0.6131], ["O", 0.3346, 0.7692, 0.606], ["O", 0.5042, 0.092, 0.5722], ["O", 0.7185, 0.2339, 0.5149], ["O", 0.1103, 0.3486, 0.7103], ["O", 0.5816, 0.8003, 0.8665], ["Si", 0.4785, 0.1505, 0.6213], ["O", 0.4473, 0.3268, 0.6963], ["Si", 0.6281, 0.7101, 0.2746], ["O", 0.6274, 0.6293, 0.2262], ["O", 0.708, 0.8705, 0.2623], ["Si", 0.3349, 0.5503, 0.5215], ["O", 0.8489, 0.1805, 0.7116], ["O", 0.2972, 0.3895, 0.6452], ["O", 0.7483, 0.6116, 0.4041], ["Ti", 0.794, 0.7793, 0.5341], ["Si", 0.7139, 0.9963, 0.2913], ["Si", 0.1189, 0.7339, 0.4595], ["O", 0.5747, 0.4063, 0.3537], ["O", 0.6608, 0.6124, 0.5424], ["O", 0.4752, 0.1012, 0.4769], ["O", 0.7819, 0.8252, 0.5956], ["Si", 0.4431, 0.0139, 0.7177], ["O", 0.2692, 0.1327, 0.5208], ["O", 0.2168, 0.3038, 0.845], ["Si", 0.7949, 0.815, 0.6535], ["O", 0.0902, 0.0373, 0.8302], ["O", 0.2177, 0.1945, 0.3292], ["O", 0.0557, 0.6199, 0.5013], ["O", 0.627, 0.9475, 0.6342], ["Ti", 0.3686, 0.5561, 0.3381], ["O", 0.006, 0.1966, 0.7864], ["O", 0.0347, 0.2174, 0.3005], ["O", 0.1572, 0.6411, 0.7807], ["Si", 0.2657, 0.7986, 0.7884], ["O", 0.6548, 0.1355, 0.3832], ["O", 0.2352, 0.2013, 0.7622], ["H", 0.853, 0.6385, 0.2786], ["H", 0.5828, 0.6412, 0.1987], ["H", 0.1342, 0.218, 0.2233], ["H", 0.1016, 0.4034, 0.218], ["H", 0.1724, 0.0162, 0.923], ["H", 0.4725, 0.3748, 0.9057], ["H", 0.9192, 0.4886, 0.8547], ["H", 0.6082, 0.7477, 0.8858]]}, "structure_after_r2scan": {"lattice_angstrom": [[11.46, 0.0, 0.0], [-5.73, 9.924, 0.0], [0.0, 0.0, 27.639]], "sites_fractional": [["Mo", 0.0638, 0.6503, 0.0653], ["Se", 0.7301, 0.3161, 0.0057], ["Se", 0.7305, 0.3158, 0.1262], ["Mo", 0.2306, 0.9827, 0.0653], ["Se", 0.8964, 0.6487, 0.0053], ["Se", 0.8978, 0.6501, 0.1259], ["Mo", 0.0624, 0.1497, 0.0649], ["Se", 0.7292, 0.8152, 0.005], ["Se", 0.73, 0.8166, 0.1252], ["Mo", 0.2303, 0.4832, 0.0644], ["Se", 0.896, 0.1495, 0.0048], ["Se", 0.8951, 0.1477, 0.1252], ["Mo", 0.3968, 0.816, 0.0654], ["Se", 0.0625, 0.4826, 0.005], ["Se", 0.064, 0.4837, 0.1247], ["Mo", 0.3962, 0.3151, 0.0652], ["Se", 0.0626, 0.9827, 0.0057], ["Se", 0.063, 0.983, 0.1252], ["Mo", 0.5631, 0.649, 0.0653], ["Se", 0.23, 0.3158, 0.0045], ["Se", 0.2297, 0.3166, 0.1241], ["Mo", 0.7296, 0.9824, 0.0649], ["Se", 0.3976, 0.6502, 0.0049], ["Se", 0.3958, 0.6487, 0.1253], ["Mo", 0.5635, 0.1497, 0.0657], ["Se", 0.2308, 0.8158, 0.0054], ["Se", 0.2304, 0.8164, 0.1256], ["Mo", 0.731, 0.4826, 0.0661], ["Se", 0.3971, 0.149, 0.0052], ["Se", 0.3965, 0.1493, 0.1257], ["Mo", 0.896, 0.8152, 0.0653], ["Se", 0.5651, 0.4822, 0.0062], ["Se", 0.5619, 0.481, 0.1257], ["Mo", 0.8963, 0.3154, 0.0655], ["Se", 0.5628, 0.983, 0.0052], ["Se", 0.5637, 0.9825, 0.1256], ["Si", 0.3084, 0.2888, 0.2818], ["Ti", 0.7442, 0.0113, 0.6998], ["O", 0.4121, 0.8048, 0.8144], ["O", 0.7308, 0.4915, 0.7039], ["O", 0.5453, 0.6829, 0.6044], ["O", 0.9267, 0.5955, 0.2688], ["Si", 0.6519, 0.5601, 0.3692], ["O", 0.5921, 0.9821, 0.3042], ["O", 0.2819, 0.7498, 0.4415], ["O", 0.9751, 0.3986, 0.7651], ["Si", 0.6165, 0.4034, 0.6661], ["O", 0.8554, 0.4874, 0.5483], ["O", 0.1881, 0.5288, 0.6436], ["O", 0.607, 0.358, 0.5103], ["O", 0.3706, 0.5574, 0.8325], ["O", 0.8304, 0.4434, 0.4539], ["O", 0.0925, 0.652, 0.5927], ["Ti", 0.0604, 0.094, 0.631], ["Si", 0.2106, 0.9894, 0.8476], ["O", 0.4369, 0.0388, 0.662], ["O", 0.9055, 0.9814, 0.6663], ["O", 0.779, 0.9383, 0.7538], ["Si", 0.8764, 0.5547, 0.4101], ["Si", 0.3451, 0.2697, 0.6567], ["Si", 0.1443, 0.1773, 0.805], ["O", 0.2397, 0.5501, 0.5528], ["O", 0.6012, 0.9599, 0.5221], ["Si", 0.9672, 0.2636, 0.2688], ["O", 0.5195, 0.569, 0.3822], ["Si", 0.7017, 0.7768, 0.7475], ["O", 0.3853, 0.3106, 0.4426], ["O", 0.4264, 0.9355, 0.3763], ["O", 0.1391, 0.2502, 0.4716], ["O", 0.7126, 0.3573, 0.2863], ["O", 0.4741, 0.7169, 0.5187], ["O", 0.2442, 0.2222, 0.2299], ["Si", 0.9968, 0.6284, 0.5463], ["O", 0.2387, 0.3739, 0.3851], ["O", 0.9696, 0.625, 0.7385], ["Si", 0.2718, 0.3574, 0.4407], ["O", 0.4956, 0.1507, 0.7496], ["O", 0.465, 0.3247, 0.2764], ["O", 0.88, 0.49, 0.3592], ["O", 0.8899, 0.7359, 0.6697], ["Si", 0.379, 0.4247, 0.8467], ["O", 0.4989, 0.1503, 0.3252], ["O", 0.3476, 0.6764, 0.3631], ["O", 0.3576, 0.1229, 0.837], ["O", 0.7294, 0.6603, 0.3236], ["O", 0.0239, 0.6866, 0.4199], ["O", 0.9568, 0.3893, 0.2897], ["O", 0.3237, 0.5013, 0.4675], ["O", 0.187, 0.8834, 0.4833], ["O", 0.5198, 0.6685, 0.2933], ["Ti", 0.8332, 0.1368, 0.3932], ["Si", 0.1759, 0.3851, 0.6533], ["O", 0.8212, 0.1303, 0.261], ["O", 0.9923, 0.2698, 0.3787], ["Si", 0.5901, 0.8377, 0.485], ["O", 0.073, 0.2571, 0.6192], ["Ti", 0.1411, 0.9813, 0.5224], ["O", 0.9427, 0.5533, 0.8282], ["O", 0.086, 0.0036, 0.5843], ["O", 0.6384, 0.2859, 0.6423], ["O", 0.0099, 0.9868, 0.4873], ["O", 0.8049, 0.0111, 0.3479], ["O", 0.6851, 0.7702, 0.6869], ["Si", 0.5614, 0.5609, 0.5811], ["O", 0.5383, 0.8347, 0.4315], ["Si", 0.2215, 0.6299, 0.5985], ["Ti", 0.5376, 0.8347, 0.5927], ["Ti", 0.4451, 0.2313, 0.4842], ["O", 0.5931, 0.9992, 0.7222], ["Si", 0.7612, 0.3843, 0.5058], ["O", 0.4255, 0.4743, 0.549], ["O", 0.1856, 0.947, 0.9037], ["Si", 0.5675, 0.3073, 0.3111], ["Si", 0.3979, 0.7973, 0.4011], ["O", 0.8687, 0.0888, 0.4536], ["O", 0.2099, 0.8652, 0.8192], ["Ti", 0.4169, 0.2305, 0.7842], ["Si", 0.1189, 0.227, 0.3559], ["O", 0.5577, 0.7074, 0.7728], ["O", 0.4389, 0.4542, 0.9013], ["O", 0.0647, 0.0993, 0.3964], ["Si", 0.4819, 0.7133, 0.8223], ["O", 0.0425, 0.3048, 0.2162], ["O", 0.3077, 0.4305, 0.2912], ["O", 0.6028, 0.4929, 0.6234], ["O", 0.7904, 0.7049, 0.7582], ["Si", 0.5951, 0.1019, 0.5201], ["O", 0.7272, 0.8349, 0.4919], ["Si", 0.9987, 0.2822, 0.7427], ["Si", 0.8483, 0.641, 0.7187], ["O", 0.3324, 0.8833, 0.7376], ["O", 0.4773, 0.3979, 0.8109], ["Si", 0.0161, 0.5519, 0.7784], ["Si", 0.5512, 0.0545, 0.3467], ["O", 0.2008, 0.1427, 0.6712], ["Si", 0.8686, 0.4601, 0.3009], ["O", 0.9683, 0.7548, 0.5386], ["Si", 0.0176, 0.1061, 0.4513], ["O", 0.3999, 0.2151, 0.6123], ["O", 0.3598, 0.7743, 0.6056], ["O", 0.5279, 0.0955, 0.5728], ["O", 0.7433, 0.2346, 0.5156], ["O", 0.1326, 0.3504, 0.7092], ["O", 0.5906, 0.781, 0.8656], ["Si", 0.5015, 0.1551, 0.6217], ["O", 0.4707, 0.331, 0.6952], ["Si", 0.6722, 0.7117, 0.2792], ["O", 0.6982, 0.6373, 0.2339], ["O", 0.7418, 0.8721, 0.2683], ["Si", 0.3601, 0.555, 0.5215], ["O", 0.8701, 0.1855, 0.7086], ["O", 0.3221, 0.3953, 0.6447], ["O", 0.7653, 0.6044, 0.4115], ["Ti", 0.8183, 0.7818, 0.5333], ["Si", 0.7392, 0.997, 0.2945], ["Si", 0.1444, 0.7387, 0.459], ["O", 0.5983, 0.4017, 0.3588], ["O", 0.6844, 0.6159, 0.5417], ["O", 0.4989, 0.1026, 0.4774], ["O", 0.8066, 0.8299, 0.5946], ["Si", 0.4636, 0.019, 0.7187], ["O", 0.2962, 0.1397, 0.5207], ["O", 0.2258, 0.2967, 0.8444], ["Si", 0.8188, 0.8208, 0.6526], ["O", 0.0986, 0.0302, 0.8288], ["O", 0.2396, 0.2012, 0.3304], ["O", 0.084, 0.626, 0.5012], ["O", 0.652, 0.9523, 0.6334], ["Ti", 0.3959, 0.5603, 0.3373], ["O", 0.0223, 0.194, 0.7834], ["O", 0.0518, 0.218, 0.3021], ["O", 0.1781, 0.643, 0.779], ["Si", 0.2837, 0.8008, 0.7883], ["O", 0.6786, 0.1457, 0.3822], ["O", 0.2538, 0.1952, 0.7632], ["H", 0.8634, 0.6246, 0.2596], ["H", 0.6626, 0.6439, 0.2033], ["H", 0.1633, 0.2235, 0.2216], ["H", 0.1112, 0.398, 0.2132], ["H", 0.1456, 0.9847, 0.9248], ["H", 0.4712, 0.3985, 0.9151], ["H", 0.9468, 0.5048, 0.8559], ["H", 0.5902, 0.7238, 0.8911]]}, "definitions": "The barrier for holes is the channel's valence edge less the insulator's, and that for electrons is the insulator's conduction edge less the channel's. By our own rule, the glass's valence edge passes over one filled level for every 20 anions, which in oxides usually puts it 0.2 to 0.7 eV under the highest, and with nitrogen can put it further. Its conduction edge passes over up to as many empty levels that are spread over fewer than ten atoms.", "run_times": ["r²SCAN and HSE06 on the channel in our DFT code, 2 runs (3 to 12 atoms): 10 to 58 s each on 16 vCPUs (AMD EPYC).", "melt, quench and vibrations of the glass with PET-MAD, 6 runs (120 atoms): 1,881 to 2,859 s each on 4 vCPUs (AMD EPYC).", "r²SCAN relaxation of the glass in our DFT code, 6 runs (120 atoms): 203 to 392 s each on 16 vCPUs (AMD EPYC).", "levels of the glass in our DFT code, once with HSE06 and twice with dielectric-dependent PBE0, 6 runs (120 atoms): 291 to 526 s each on 16 vCPUs (AMD EPYC, Intel Xeon).", "melt and quench of the film with PET-MAD, 16 runs (147 atoms): 1,664 to 4,268 s each on 4 vCPUs (AMD EPYC).", "relaxation of the sheet on the film with PET-MAD and D3, 16 runs (183 atoms): 338 to 1,310 s each on 4 vCPUs (AMD EPYC).", "r²SCAN+rVV10 relaxation of the stack in our DFT code, 16 runs (183 atoms): 90 to 190 s each on 16 vCPUs (AMD EPYC, Intel Xeon)."]}